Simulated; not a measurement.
{"formula": "GeO2", "space_group": "C2", "property": "relaxed structure and formation energy", "method": {"name": "r²SCAN", "program": "dft", "known_error": "On oxides and halides in our tests, it missed measured formation enthalpies by 0.07 eV per atom and volumes by 1% on average. Its competing phases and elements may have used any of our builds. Put on one zero, their energies agreed within 0.13 meV per atom in nine of ten, but about one magnetic run in fifty ended in another state."}, "notes": ["A learned potential took the relaxation's first steps, and DFT finished it. No distortion of lower symmetry was looked for, except any that an order of spins or orbitals brings, so the crystal may be unstable against one.", "The hull is built from a list of measured and predicted phases of these elements, in the same method. Most of those were relaxed by a learned potential and then loosely by DFT, which in a few left the potential's cell as it was.", "A label such as Ge1 counts that element's sites, in the structure's order.", "The formation energy is relative to diamond Ge and O₂ molecules.", "The gap in r²SCAN is typically 20 to 30% too narrow, by our tests."], "values": {"formation_energy_eV_per_atom": -1.736, "energy_above_hull_meV_per_atom": 82, "cohesive_energy_eV_per_atom": 4.92, "band_gap_eV": 4.39, "gap_is_direct": false, "least_direct_gap_eV": 4.48, "density_g_per_cm3": 3.58, "volume_Å3_per_atom": 16.19, "magnetic_order": "none", "dimensions_of_bonding": 3, "is_polar": true, "nearest_neighbours_Å": {"Ge–O": 1.74}, "neighbours": {"Ge1 and Ge2": "4 O at 1.74 to 1.75 Å [GeO₄ tetrahedron, angles 106 to 116°]", "O1, O2, O3, O4 and O5": "2 Ge at 1.74 to 1.75 Å (127 to 137° apart)"}, "shortest_distances_of_other_pairs_Å": {"Ge–Ge": 3.13}, "lowest_mixture_of_other_formulas": [{"formula": "Ge7O16", "space_group": "P-43m", "share_of_atoms": 0.697, "formation_energy_eV_per_atom": -1.255, "structure_is_from": "the Materials Project"}, {"formula": "Ge2O3", "space_group": "R-3", "share_of_atoms": 0.303, "formation_energy_eV_per_atom": -1.557, "structure_is_from": "OQMD"}], "energy_above_that_mixture_meV_per_atom": -390}, "measured": ["Measured on GeO2 (rutile, P42/mnm): band gap 4.68 eV.", "Measured on GeO2 (rutile, P42/mnm): band gap 4.68 eV (10 K, optical absorption).", "Measured on GeO2 (phase not stated): cohesive energy 340.9 kcal/mol (atomization energy per formula unit).", "Measured on GeO2 (rutile, P42/mnm): cohesive energy 340.9 kcal/mol, or 4.928 eV per atom.", "Measured on GeO2 (phase not stated): cohesive energy 5.01 eV per atom (heats of formation).", "Measured on GeO2 (phase not stated): density 4.228 g/cm³ (given as specific gravity).", "Measured on GeO2 (α): density 6.239 g/cm³.", "Measured on GeO2 (amorphous): density 3.6 g/cm³.", "Measured on GeO2 (phase not stated): formation enthalpy -131.7 kcal/mol (298 K).", "Measured on GeO2 (phase not stated): formation enthalpy -580 kJ/mol (298 K).", "Measured on GeO2 (quartz type, P3121): formation enthalpy -131.7 kcal/mol, or -1.904 eV/atom.", "Measured on GeO2 (P42/mnm): volume 9.23 Å³/atom (diffraction).", "Measured on GeO2 (P42/mnm): volume 9.22 Å³/atom (diffraction).", "Measured on GeO2 (P42/mnm): volume 9.20 Å³/atom (diffraction)."], "structure": {"cell": {"a": 5.175, "b": 8.785, "c": 8.563, "beta": 93.3}, "sites": [["Ge", "4c", 0.042, 0, 0.1875], ["Ge", "4c", 0.0474, 0.6654, 0.3148], ["O", "2a", 0, 0.0759, 0], ["O", "2b", 0, 0.7378, 0.5], ["O", "4c", 0.0485, 0.809, 0.8172], ["O", "4c", 0.1283, 0.1138, 0.6871], ["O", "4c", 0.1356, 0.505, 0.7393]], "relaxed_in": "r²SCAN", "before_relaxation": {"source": "a calculated one from the Alexandria database", "space_group": "C2", "cell": {"a": 5.249, "b": 8.925, "c": 8.649, "beta": 92.97}, "sites": [["Ge", "4c", 0.0398, 0, 0.1877], ["Ge", "4c", 0.044, 0.6658, 0.3143], ["O", "2a", 0, 0.076, 0], ["O", "2b", 0, 0.739, 0.5], ["O", "4c", 0.0492, 0.8096, 0.8174], ["O", "4c", 0.1326, 0.1139, 0.6879], ["O", "4c", 0.1394, 0.5064, 0.739]]}}, "notes_on_the_results": {"notes": ["Through its 4 O, each Ge shares corners with 4 Ge (Ge–O–Ge 127 to 137°).", "The crystal lies 82 meV per atom above another structure of this formula, one from the Materials Project in space group P4_2/mnm. That structure has a formation energy of −1.818 eV per atom and 9.3 Å³ per atom, and is listed with 6 atoms in its primitive cell. On its own mesh of k-points, that structure's gap is 2.5 eV in r²SCAN.", "No moments survive from a start with parallel spins.", "The band gap is indirect, from the zone-boundary point k = (0, 1, 0) to Γ. The least direct gap lies at Γ. Here k is in the reciprocal axes of the conventional cell."]}, "run_times": {"relaxation_and_ground_state": ["The learned potential PET-MAD, first guess at the structure, which DFT may not use (12 atoms): 12 s on 4 vCPUs (Intel Xeon).", "r²SCAN single point, 2 runs (12 atoms): 23 s (48 k-points, spin-polarised) and 27 s (196 k-points) on 4 vCPUs (AMD EPYC).", "r²SCAN relaxation (12 atoms, 48 k-points, 5 steps): 22 s on 4 vCPUs (AMD EPYC).", "r²SCAN single point with band energies (12 atoms, 48 k-points, bands at 104 k-points): 12 s on 16 vCPUs (AMD EPYC).", "r²SCAN single point with band energies (12 atoms, 48 k-points, bands at 10 k-points): 13 s on 4 vCPUs (AMD EPYC).", "Together these used 9.7 vCPU-minutes."]}}